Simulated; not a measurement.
{"formula": "LaPd8Cu4", "space_group": "I4/mmm", "property": "optical response and colour of a metal", "method": {"name": "r²SCAN", "program": "dft", "known_error": "In our tests on 21 metals, its reflectance near 633 nm missed the measured one by 4 percentage points in the median, but by 19 to 28 in copper, TiN and AuAl₂, and in an earlier test by 38 in VN."}, "notes": ["The spectrum is that of independent particles, without local fields or spin–orbit coupling. The free electrons' damping isn't calculated, but taken as 0.1 eV. The transitions between bands are smeared by 0.1 eV, and their lifetimes, which would smooth peaks and dips, are left out.", "A reflectance is a flat surface's at normal incidence, and the colour is that of its mirror reflection in daylight. They and ε are means over polarisations. The film is free-standing and has that mean ε, and the sunlight is AM1.5G. The sphere is far smaller than the wavelength, and a value for a range is a mean over photon energy. The dip is the lowest clear local minimum from 390 to 750 nm, and its place is only rough.", "r²SCAN puts the filled d bands of Cu too high, so any transitions from them begin too low, in a true metal by some tenths of an eV. r²SCAN misplaces the f levels of La, so the transitions from or to them are unreliable.", "The lowest plasmon is taken as the first energy at which ε₁ rises through zero with an ε₂ under 2, or under 5 if that zero is sharp. The strongest peak of energy loss can lie far higher. Over 8 eV ε₁ often grazes zero, so the plasmon can be many eV wide, and another zero could have counted. Its energy hasn't been tested against measurement."], "structure": {"cell": {"a": 8.898, "c": 4.999}, "sites": [["La", "2a", 0, 0, 0], ["Pd", "8i", 0.3482, 0, 0], ["Pd", "8j", 0.279, 0.5, 0], ["Cu", "8f", 0.25, 0.25, 0.25]], "relaxed_in": "r²SCAN", "starting_structure": "a calculated one from the Open Quantum Materials Database"}, "values": {"unscreened_plasma_energy_of_free_electrons_eV": 3.77, "least_unscreened_plasma_energy_over_polarisations_eV": 3.59, "polarisation_of_plasmon_and_onset": "along c", "lowest_plasmon_eV": 8.05, "interband_onset_eV": null, "reflectance_percent": {"450 nm": 53, "550 nm": 54, "633 nm": 57, "650 nm": 57}, "permittivity_at_633_nm": {"ε1": -3.1, "ε2": 21}, "dip_in_reflectance": {"wavelength_nm": 480, "reflectance_percent": 51}, "interband_ε2": {"0.5 eV": 67, "0.75 eV": 48, "1 eV": 34, "1.25 eV": 27, "1.5 eV": 25, "2 eV": 20, "3 eV": 15, "5 eV": 5.6}, "plasmonic_quality_−ε1/ε2_at_633_nm": 0.15, "colour_CIELAB": {"L*": 78, "a*": 2, "b*": 2, "C*": 3}, "sunlight_absorbed_by_an_opaque_piece_percent": 41, "daylight_through_a_10_nm_film_percent": 25, "width_of_hyperbolic_range_eV": 0.0, "absorption_of_a_small_sphere_in_water_um2_per_um3": {"400 to 700 nm": 15, "700 to 1350 nm": 5.3}, "mean_interband_ε2_from_800_to_2500_nm": 38}, "ground_state": {"method": "r²SCAN", "program": "dft", "energy_above_hull_meV_per_atom": 0, "magnetic_order": "none"}, "notes_on_the_results": {"notes": ["The free electrons' plasma energy is 3.77 eV (3.6 across c and 4.1 along c). The plasmon is given for light polarised along c, where the crystal conducts best. That polarisation's ε₁ first rises through zero at 1.34 eV, but with an ε₂ of 20 that is too damped to count as a plasmon. The lowest zero that is sharp, or has little loss, is the plasmon at 8.05 eV. By axis, the lowest plasmons are: 7.85 eV across c and none under 8 eV (a zero at 1.34 eV is too damped) along c.", "For light polarised along c, the ε₂ of the transitions between bands is already over 1 at 0.3 eV, the lowest energy that is looked at, so no onset is given. A clear window, in which it stays under 1 just above the plasmon, is looked for only where the plasmon lies under 5 eV.", "At 633 nm, by axis, ε is −6.1 + 22i across c and 2.8 + 18i along c. Depending on the polarisation, it reflects 61% across c and 49% along c, a contrast of 12 points.", "The absorption of a small sphere of it in water has no strong, clear peak between 0.5 and 5 eV, but rises to 95 μm² per μm³ by 5 eV. The sphere's plasmon needs ε₁ near −3.5 and a small ε₂.", "From 1.35 eV to 2.83 eV, ε₁ is negative for one polarisation and positive for another, and that is the widest of several such stretches. But to count as hyperbolic it has to be larger in size than ε₂ in both, and no such range is 0.05 eV wide. Within that stretch it comes nearest at 2.16 eV, where ε is −4.8 + 17i across c and 4.8 + 18i along c."]}, "run_times": {"this_property": ["r²SCAN single point with independent-particle optics (13 atoms, 320 k-points, 80-point k-mesh for the optics, 230 bands, k·p interpolation between the k-points): 6.3 min on 4 vCPUs (Intel Xeon Platinum 8124M)."]}}